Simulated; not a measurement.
{"formula": "PrCo4B", "space_group": "P6/mmm", "property": "barrier to an atom's migration", "of": {"atom": "Co", "mechanism": "vacancy", "path": "the easiest"}, "method": {"name": "r²SCAN in a supercell, on paths from nudged elastic bands in the learned potential PET-OMat", "program": "Our DFT code, with UPET 0.3.1 and ASE 3.30 for the paths", "known_error": "For vacancies in eight pure metals in our tests, plain r²SCAN missed measured barriers by 0.12 eV on average."}, "notes": ["The barrier is the least energy, above the lowest form of one isolated vacancy, at which the hops that were found join into an endless path. The energy to make the vacancy, its binding to other defects, and zero-point motion are left out.", "The supercell has 72 atoms and repeats every 8.9 Å, with the crystal's lattice held. The vacancy is neutral, since the crystal is a metal.", "The potential's own figures come from structures that the learned potential PET-OMat relaxed and DFT didn't. The potential was trained on PBE.", "Only hops between Co's own sites were tried, though in an alloy a path through another element's may be lower.", "Within one search, any second potential only recalculates the energies, with no atom moved, and its figures aren't given here.", "An element's sites are numbered in the order in which the structure lists them.", "The search follows a limited number of forms and hops, and can miss a lower path.", "Fixed settings of the search for hops, unless a run says otherwise: BFGS relaxes the defect's forms to 0.015 eV/Å or for 150 steps, whichever comes first. Each hop is first relaxed halfway along, in up to 5 of the roomiest ways past the atoms in between. Only hops that may bear on a barrier, and a few more, get a band, by one of those ways. Another way gets one only if its middle lies below that band's top, so a lower way can be missed. A band starts with 5 to 9 images between its ends, and has springs of 1 eV/Å² and the improved tangent. FIRE moves it to 0.3 eV/Å or for 25 steps, and then, with its top image climbing and looser limits for the others, to 0.04 eV/Å or for 80 steps. A band that passes a resting place is split there. A top image that hasn't settled is then moved on its own, by BFGS. A hop is given up if its ends relax to other places, if over 0.12 eV/Å is left on its top image, or if an atom jumps over 2.2 Å between images. In a larger cell BFGS relaxes each form and saddle to 0.01 eV/Å or for 110 steps, with a saddle kept from moving along its unstable mode, or along its band if none is found. It counts as lost there if its fastest atom's distance to one of its 4 nearest neighbours changes by over 0.3 Å. Any band still running 120 minutes into the search is stopped, and so is any relaxation at 180 minutes.", "Fixed settings of the denser bands in PET-OMat: up to 12 hops that still have no saddle, and may decide the easiest path or the barrier that was asked for, get such bands from two starts, and keep the lower. Those have 7 to 35 images between their ends, whatever number the run has set, and springs of 5 eV/Å². FIRE moves them whole for up to 250 steps, and only then do their top images climb, by BFGS. They are given up 220 minutes into the search, and in this potential the search's other two limits on time are 180 minutes longer than usual.", "Fixed settings of DFT's correction of a hop: it takes up to 10 quasi-Newton steps, which start from the potential's force constants and move no atom over 0.2 Å. They end once the next is predicted to change the energy by under 0.02 eV, or 0.06 after the last that is allowed, and that change is added. A saddle whose first forces reach 0.15 eV/Å (rms) is also tested by a step off it, if any step is left.", "The remaining notes are on the crystal's structure and ground state.", "Pr is calculated as trivalent, with its 4f electrons held in the core, so their moment and levels are left out. Its PAW file is pslibrary's, regenerated with an added f projector that was set by agreement with VASP.", "r²SCAN puts the magnetic metals Cr, Fe and Co too low in energy beside many of their compounds, so one that has been made can seem unstable, most of all where that element is among its competing phases.", "r²SCAN can give a metal moments that are too large, or that the real one lacks, and can choose the wrong order."], "caution": "Some of these results are doubtful; see the notes after them.", "structure": {"cell": {"a": 5.135, "c": 6.781}, "sites": [["Pr", "1a", 0, 0, 0], ["Pr", "1b", 0, 0, 0.5], ["Co", "2c", "1/3", "2/3", 0], ["Co", "6i", 0.5, 0, 0.2875], ["B", "2d", "1/3", "2/3", 0.5]], "relaxed_in": "r²SCAN", "starting_structure": "a measured one from the Crystallography Open Database"}, "values": {"barrier_eV": 1.35, "path_crosses_the_crystal": "in the ab plane", "hops_calculated_in_DFT": [{"between": "Co1 and Co2", "length_Å": 2.45, "saddle_above_the_lowest_form_eV": 1.35}], "neighbours_of_the_moving_atom": {"at_the_limiting_saddle": "3 Co at 2.38 to 2.44 Å and 1 B at 2.61 Å", "nearest_other_atom_there": "Co at 2.79 Å", "nearest_Co_there_had_they_not_moved": "2.28 to 2.34 Å", "nearest_Co_when_it_is_on_its_lattice_site": "6 at 2.45 to 2.57 Å"}, "by_the_learned_potential_alone": {"barrier_without_size_correction_eV": null, "energies_along_the_limiting_hop_without_size_correction_eV": [0.0, 0.24, 1.01, 1.37, 1.19, 1.0, 0.92], "limiting_hop_bows_by_Å": 0.3}}, "ground_state": {"method": "r²SCAN", "program": "our DFT code", "energy_above_hull_meV_per_atom": 94, "magnetic_order_without_4f_moments": "ferromagnetic", "kind_of_order_is_decided_in_this_method": false}, "notes_on_the_results": {"notes": ["As the potential relaxes it in this supercell, without DFT, the vacancy is lowest at Co1. It is 0.92 eV higher at Co2.", "The barrier isn't corrected for the strain between the defect and its periodic copies, which is often worth 0.1 eV. The potential's correction, from a cell of 288 atoms (16.2 Å), wasn't applied, since its energies shift there against each other by up to 0.41 eV, which is more than strain would explain, so the cell's size may matter more than usual. With the larger cell's energies, the potential's own barrier would go from 1.37 to 1.20 eV. No elastic band was run there, and its forms and saddles were only relaxed again, so one of them may have turned into another.", "The supercell's net moment is 52.4 μB with the vacancy at rest, and 52.8 at the saddle, where the moving Co has 2.0. Each was started from one pattern of spins, and other states of the spins or orbitals, which weren't searched, could shift the barrier.", "On the potential's vacancy and saddle, r²SCAN found forces of 0.17 eV/Å (rms). Relaxing them in r²SCAN moved atoms by up to 0.14 Å. That took 8 steps for the vacancy and 7 steps for the saddle.", "Of 6 candidate hops, the potential has a finished band for 4. With no correction for the cell's size, it has the limiting hop's top at 1.37 eV. The lowest hops that this calculation left to the potential are one from Co1 to Co1, of 2.96 Å along ⟨1 −1 0⟩, with its top at 2.42 eV; one from Co2 to Co2, of 2.57 Å along a, at 2.62 eV; one from Co2 to Co2, of 2.88 Å along c, at 3.22 eV. Those with no finished band include one from Co2 to Co2, of 3.86 Å in the ac plane, whose roughly relaxed middle lies at 2.64 eV.", "No barrier is given for all three directions, since DFT didn't settle the saddle in 10 steps from the learned potential's structure.", "The potential's own barrier has no value, since the vacancy's forms shift against each other by 0.41 eV between supercells of 72 and 288 atoms. Taken as they stand, its energies give 1.37 eV in this supercell. PET-OMat takes no spins as input, and learned mostly from parallel ones.", "The remaining notes are on the crystal's structure and ground state.", "The magnetic order is undecided, since no other order was obtained on this structure.", "A distortion to a lower symmetry strains the crystal by up to 1.4% and shifts atoms by up to 0.03 Å, which is averaged out in the structure that is given."]}, "run_times": {"this_property": ["The learned potential PET-OMat, relaxations and nudged elastic bands for a vacancy's hops, then single points of the smaller cell in MACE-MPA-0 (71 atoms, at least 4 paths, minima and saddles relaxed again with 287 atoms): 19 min on 16 vCPUs (AMD EPYC).", "The learned potential PET-OMat, finite-difference Hessian to precondition DFT's steps, 2 runs (71 atoms): 52 to 55 s each on 4 vCPUs (AMD EPYC).", "Our DFT code, r²SCAN single point, 18 runs (71 atoms, 75 k-points, spin-polarised): 4.8 to 16 min each on 16 vCPUs (AMD EPYC), summing to 2.9 h.", "Together these used 52 vCPU-hours."]}}